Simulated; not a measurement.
{"material": "amorphous Si₀.₈Hf₀.₂O₁.₇₁N₀.₁₉ on 4H-SiC", "family": "amorphous insulators on GaN and silicon carbide", "design": {"channel": "4H-SiC", "host": "Si", "guest": "Hf", "share": 0.2, "nitrogen": 0.1}, "what": "one periodic stack of amorphous Si₀.₈Hf₀.₂O₁.₇₁N₀.₁₉ and 4H-SiC(0001), with two interfaces", "formula": "Hf7C120H24N8O70Si148", "method": "Quenched from the melt with the learned potential PET-MAD, and partly relaxed in r²SCAN with the channel's inner planes held. The barriers use this stack's line-up, HSE06 edges for the channel, and dielectric-dependent PBE0 edges for the vibrating glass. The channel is two mirrored halves, whose backs are capped with hydrogen and face each other across a gap.", "check_against_measurements": {"summary": "Barriers for holes were compared with 18 photoemission values from three groups, mostly of simple oxides on GaN. A change of insulator within one group's values was 0.63 eV off, against 1.03 eV for predicting no change, but among the metal oxides alone it was hardly better than predicting no change. Barriers for electrons failed the same check (1.6 eV off, no better than no change), and oxynitrides, the interface's own dipole and the other properties are unchecked.", "properties": {"barrier for holes": {"bar": "missed, with an error in a change of 0.63 eV, where 0.5 was allowed and predicting no change gives 1.03", "least_change_taken_as_resolved": "0.65 eV"}}, "failed": {"barrier for electrons": "an error in a change of 1.63 eV, against a bar of 0.50 and 1.60 for predicting no change"}}, "known_limit": "Against 12 measured cases on GaN and SiC, ten of this method's conduction edges were within about 0.8 eV, as often high as low. MgO's was about 3 eV too low, and that of an oxide of Al and Ti 1.5 eV too high. So a change in the barrier for electrons between insulators was no better than predicting none.", "caveats": ["By our own rule, a cell is partly crystallised if its cations' strongest Bragg peak is over half a perfect crystal's. Glassy ones have 0.15 to 0.4 of it, and some lie between.", "The hybrid's gaps of these glasses can miss those of real films by about 2 eV either way. Silica's is 9.9 eV against a measured 8.9 (Afanas'ev and Stesmans, 2000), and MgO's barriers on GaN are 2.3 eV for holes and 0.1 for electrons, against a measured 1.2 and 2.8 (Supardan and colleagues, 2019)."], "against_photoemission": "This very pair wasn't compared. In the check's SiO₂ on 4H-SiC, the insulator's conduction edge over the channel's valence edge is 0.13 eV above one group's measured value, and the barrier for holes is 0.88 eV above one group's measured value. Nitrogen moves the valence edge, and this design may miss by another amount.", "quench_ps": 13.8, "partly_crystallised": false, "strongest_bragg_peak_of_the_cations": 0.299, "barriers_ev": {"electrons": 1.949, "holes": 2.469}, "r2scan_gap_at_one_k_point_ev": 1.151, "largest_force_left_ev_angstrom": 0.074, "structure_from_learned_potential": {"lattice_angstrom": [[9.228, 5.328, 0.0], [-9.228, 5.328, 0.0], [0.0, 0.0, 46.382]], "sites_fractional": [["Si", 0.9991, 0.5076, 0.5889], ["Si", 0.1669, 0.8404, 0.5925], ["Si", 0.0008, 0.998, 0.5928], ["Si", 0.1768, 0.3382, 0.5913], ["Si", 0.3282, 0.6695, 0.5906], ["Si", 0.3397, 0.1694, 0.5902], ["Si", 0.5037, 0.5045, 0.5903], ["Si", 0.6663, 0.8427, 0.5938], ["Si", 0.5014, 0.0004, 0.5895], ["Si", 0.67, 0.336, 0.59], ["Si", 0.8307, 0.6637, 0.5909], ["Si", 0.8508, 0.177, 0.5938], ["C", 0.1657, 0.6735, 0.5769], ["C", 0.3349, 0.0017, 0.5764], ["C", 0.1686, 0.1662, 0.5783], ["C", 0.337, 0.5051, 0.5772], ["C", 0.4991, 0.8333, 0.5774], ["C", 0.5032, 0.3368, 0.5769], ["C", 0.6688, 0.6742, 0.5788], ["C", 0.8377, 0.0052, 0.5793], ["C", 0.6749, 0.1687, 0.5791], ["C", 0.8313, 0.5011, 0.575], ["C", 0.9984, 0.8325, 0.5782], ["C", 0.0085, 0.341, 0.5781], ["Si", 0.1665, 0.6685, 0.5365], ["Si", 0.3329, 0.9996, 0.5363], ["Si", 0.1665, 0.166, 0.537], ["Si", 0.3337, 0.5008, 0.5365], ["Si", 0.4998, 0.8329, 0.5367], ["Si", 0.5005, 0.3339, 0.5364], ["Si", 0.6671, 0.6686, 0.5372], ["Si", 0.834, 0.0011, 0.5376], ["Si", 0.669, 0.1671, 0.5372], ["Si", 0.8327, 0.5003, 0.5356], ["Si", 0.9998, 0.833, 0.5371], ["Si", 0.0012, 0.3341, 0.5369], ["C", 0.1667, 0.5, 0.5231], ["C", 0.3333, 0.8333, 0.5231], ["C", 0.1667, 1.0, 0.5231], ["C", 0.3333, 0.3333, 0.5231], ["C", 0.5, 0.6667, 0.5231], ["C", 0.5, 0.1667, 0.5231], ["C", 0.6667, 0.5, 0.5231], ["C", 0.8333, 0.8333, 0.5231], ["C", 0.6667, 1.0, 0.5231], ["C", 0.8333, 0.3333, 0.5231], ["C", 0.0, 0.6667, 0.5231], ["C", 0.0, 0.1667, 0.5231], ["Si", 0.1667, 0.5, 0.4823], ["Si", 0.3333, 0.8333, 0.4823], ["Si", 0.1667, 1.0, 0.4823], ["Si", 0.3333, 0.3333, 0.4823], ["Si", 0.5, 0.6667, 0.4823], ["Si", 0.5, 0.1667, 0.4823], ["Si", 0.6667, 0.5, 0.4823], ["Si", 0.8333, 0.8333, 0.4823], ["Si", 0.6667, 1.0, 0.4823], ["Si", 0.8333, 0.3333, 0.4823], ["Si", 0.0, 0.6667, 0.4823], ["Si", 0.0, 0.1667, 0.4823], ["C", 0.1667, 0.6667, 0.4687], ["C", 0.3333, 0.0, 0.4687], ["C", 0.1667, 0.1667, 0.4687], ["C", 0.3333, 0.5, 0.4687], ["C", 0.5, 0.8333, 0.4687], ["C", 0.5, 0.3333, 0.4687], ["C", 0.6667, 0.6667, 0.4687], ["C", 0.8333, 0.0, 0.4687], ["C", 0.6667, 0.1667, 0.4687], ["C", 0.8333, 0.5, 0.4687], ["C", 0.0, 0.8333, 0.4687], ["C", 0.0, 0.3333, 0.4687], ["Si", 0.1667, 0.6667, 0.428], ["Si", 0.3333, 0.0, 0.428], ["Si", 0.1667, 0.1667, 0.428], ["Si", 0.3333, 0.5, 0.428], ["Si", 0.5, 0.8333, 0.428], ["Si", 0.5, 0.3333, 0.428], ["Si", 0.6667, 0.6667, 0.428], ["Si", 0.8333, 0.0, 0.428], ["Si", 0.6667, 0.1667, 0.428], ["Si", 0.8333, 0.5, 0.428], ["Si", 0.0, 0.8333, 0.428], ["Si", 0.0, 0.3333, 0.428], ["C", 1.0, 0.5, 0.4145], ["C", 0.1667, 0.8333, 0.4145], ["C", 0.0, 0.0, 0.4145], ["C", 0.1667, 0.3333, 0.4145], ["C", 0.3333, 0.6667, 0.4145], ["C", 0.3333, 0.1667, 0.4145], ["C", 0.5, 0.5, 0.4145], ["C", 0.6667, 0.8333, 0.4145], ["C", 0.5, 1.0, 0.4145], ["C", 0.6667, 0.3333, 0.4145], ["C", 0.8333, 0.6667, 0.4145], ["C", 0.8333, 0.1667, 0.4145], ["Si", 1.0, 0.5, 0.3737], ["Si", 0.1667, 0.8333, 0.3737], ["Si", 0.0, 0.0, 0.3737], ["Si", 0.1667, 0.3333, 0.3737], ["Si", 0.3333, 0.6667, 0.3737], ["Si", 0.3333, 0.1667, 0.3737], ["Si", 0.5, 0.5, 0.3737], ["Si", 0.6667, 0.8333, 0.3737], ["Si", 0.5, 1.0, 0.3737], ["Si", 0.6667, 0.3333, 0.3737], ["Si", 0.8333, 0.6667, 0.3737], ["Si", 0.8333, 0.1667, 0.3737], ["C", 0.1667, 0.6667, 0.3601], ["C", 0.3333, 0.0, 0.3601], ["C", 0.1667, 0.1667, 0.3601], ["C", 0.3333, 0.5, 0.3601], ["C", 0.5, 0.8333, 0.3601], ["C", 0.5, 0.3333, 0.3601], ["C", 0.6667, 0.6667, 0.3601], ["C", 0.8333, 0.0, 0.3601], ["C", 0.6667, 0.1667, 0.3601], ["C", 0.8333, 0.5, 0.3601], ["C", 0.0, 0.8333, 0.3601], ["C", 0.0, 0.3333, 0.3601], ["H", 0.1667, 0.6667, 0.337], ["H", 0.3333, 0.0, 0.337], ["H", 0.1667, 0.1667, 0.337], ["H", 0.3333, 0.5, 0.337], ["H", 0.5, 0.8333, 0.337], ["H", 0.5, 0.3333, 0.337], ["H", 0.6667, 0.6667, 0.337], ["H", 0.8333, 0.0, 0.337], ["H", 0.6667, 0.1667, 0.337], ["H", 0.8333, 0.5, 0.337], ["H", 0.0, 0.8333, 0.337], ["H", 0.0, 0.3333, 0.337], ["Si", 0.0009, 0.5052, 0.0009], ["Si", 0.1711, 0.8372, 0.0016], ["Si", 0.9986, 0.0061, 0.9992], ["Si", 0.1669, 0.3388, 0.9989], ["Si", 0.3346, 0.6726, 0.0018], ["Si", 0.3376, 0.1707, 0.0002], ["Si", 0.5004, 0.5085, 0.0003], ["Si", 0.6674, 0.8335, 0.9973], ["Si", 0.5023, 0.0012, 0.0013], ["Si", 0.6617, 0.3438, 0.0008], ["Si", 0.8345, 0.6696, 0.0021], ["Si", 0.8288, 0.1729, 0.9991], ["C", 0.1665, 0.6699, 0.0149], ["C", 0.3365, 0.0039, 0.0138], ["C", 0.1679, 0.1707, 0.0118], ["C", 0.3321, 0.503, 0.0137], ["C", 0.503, 0.8363, 0.014], ["C", 0.4966, 0.3394, 0.0144], ["C", 0.668, 0.6699, 0.0141], ["C", 0.8318, 0.0056, 0.0117], ["C", 0.6652, 0.1742, 0.0132], ["C", 0.8333, 0.502, 0.014], ["C", 0.0025, 0.8404, 0.0136], ["C", 0.9983, 0.335, 0.0128], ["Si", 0.1665, 0.6671, 0.0549], ["Si", 0.334, 0.0006, 0.0546], ["Si", 0.1669, 0.1675, 0.0537], ["Si", 0.3331, 0.5001, 0.0543], ["Si", 0.501, 0.8337, 0.0543], ["Si", 0.4993, 0.3346, 0.0547], ["Si", 0.6665, 0.6673, 0.0543], ["Si", 0.8328, 0.0008, 0.0534], ["Si", 0.6668, 0.1682, 0.0543], ["Si", 0.8331, 0.4999, 0.0546], ["Si", 0.0004, 0.835, 0.0544], ["Si", 0.9996, 0.3331, 0.054], ["C", 0.1667, 0.5, 0.0677], ["C", 0.3333, 0.8333, 0.0677], ["C", 0.1667, 1.0, 0.0677], ["C", 0.3333, 0.3333, 0.0677], ["C", 0.5, 0.6667, 0.0677], ["C", 0.5, 0.1667, 0.0677], ["C", 0.6667, 0.5, 0.0677], ["C", 0.8333, 0.8333, 0.0677], ["C", 0.6667, 1.0, 0.0677], ["C", 0.8333, 0.3333, 0.0677], ["C", 0.0, 0.6667, 0.0677], ["C", 0.0, 0.1667, 0.0677], ["Si", 0.1667, 0.5, 0.1086], ["Si", 0.3333, 0.8333, 0.1086], ["Si", 0.1667, 1.0, 0.1086], ["Si", 0.3333, 0.3333, 0.1086], ["Si", 0.5, 0.6667, 0.1086], ["Si", 0.5, 0.1667, 0.1086], ["Si", 0.6667, 0.5, 0.1086], ["Si", 0.8333, 0.8333, 0.1086], ["Si", 0.6667, 1.0, 0.1086], ["Si", 0.8333, 0.3333, 0.1086], ["Si", 0.0, 0.6667, 0.1086], ["Si", 0.0, 0.1667, 0.1086], ["C", 0.1667, 0.6667, 0.1222], ["C", 0.3333, 0.0, 0.1222], ["C", 0.1667, 0.1667, 0.1222], ["C", 0.3333, 0.5, 0.1222], ["C", 0.5, 0.8333, 0.1222], ["C", 0.5, 0.3333, 0.1222], ["C", 0.6667, 0.6667, 0.1222], ["C", 0.8333, 0.0, 0.1222], ["C", 0.6667, 0.1667, 0.1222], ["C", 0.8333, 0.5, 0.1222], ["C", 0.0, 0.8333, 0.1222], ["C", 0.0, 0.3333, 0.1222], ["Si", 0.1667, 0.6667, 0.1629], ["Si", 0.3333, 0.0, 0.1629], ["Si", 0.1667, 0.1667, 0.1629], ["Si", 0.3333, 0.5, 0.1629], ["Si", 0.5, 0.8333, 0.1629], ["Si", 0.5, 0.3333, 0.1629], ["Si", 0.6667, 0.6667, 0.1629], ["Si", 0.8333, 0.0, 0.1629], ["Si", 0.6667, 0.1667, 0.1629], ["Si", 0.8333, 0.5, 0.1629], ["Si", 0.0, 0.8333, 0.1629], ["Si", 0.0, 0.3333, 0.1629], ["C", 1.0, 0.5, 0.1763], ["C", 0.1667, 0.8333, 0.1763], ["C", 0.0, 0.0, 0.1763], ["C", 0.1667, 0.3333, 0.1763], ["C", 0.3333, 0.6667, 0.1763], ["C", 0.3333, 0.1667, 0.1763], ["C", 0.5, 0.5, 0.1763], ["C", 0.6667, 0.8333, 0.1763], ["C", 0.5, 1.0, 0.1763], ["C", 0.6667, 0.3333, 0.1763], ["C", 0.8333, 0.6667, 0.1763], ["C", 0.8333, 0.1667, 0.1763], ["Si", 1.0, 0.5, 0.2171], ["Si", 0.1667, 0.8333, 0.2171], ["Si", 0.0, 0.0, 0.2171], ["Si", 0.1667, 0.3333, 0.2171], ["Si", 0.3333, 0.6667, 0.2171], ["Si", 0.3333, 0.1667, 0.2171], ["Si", 0.5, 0.5, 0.2171], ["Si", 0.6667, 0.8333, 0.2171], ["Si", 0.5, 1.0, 0.2171], ["Si", 0.6667, 0.3333, 0.2171], ["Si", 0.8333, 0.6667, 0.2171], ["Si", 0.8333, 0.1667, 0.2171], ["C", 0.1667, 0.6667, 0.2307], ["C", 0.3333, 0.0, 0.2307], ["C", 0.1667, 0.1667, 0.2307], ["C", 0.3333, 0.5, 0.2307], ["C", 0.5, 0.8333, 0.2307], ["C", 0.5, 0.3333, 0.2307], ["C", 0.6667, 0.6667, 0.2307], ["C", 0.8333, 0.0, 0.2307], ["C", 0.6667, 0.1667, 0.2307], ["C", 0.8333, 0.5, 0.2307], ["C", 0.0, 0.8333, 0.2307], ["C", 0.0, 0.3333, 0.2307], ["H", 0.1667, 0.6667, 0.2538], ["H", 0.3333, 0.0, 0.2538], ["H", 0.1667, 0.1667, 0.2538], ["H", 0.3333, 0.5, 0.2538], ["H", 0.5, 0.8333, 0.2538], ["H", 0.5, 0.3333, 0.2538], ["H", 0.6667, 0.6667, 0.2538], ["H", 0.8333, 0.0, 0.2538], ["H", 0.6667, 0.1667, 0.2538], ["H", 0.8333, 0.5, 0.2538], ["H", 0.0, 0.8333, 0.2538], ["H", 0.0, 0.3333, 0.2538], ["O", 0.9452, 0.3637, 0.7137], ["O", 0.7598, 0.6325, 0.8671], ["Si", 0.2149, 0.4186, 0.8499], ["Si", 0.3523, 0.0177, 0.639], ["O", 0.6899, 0.3337, 0.7189], ["Si", 0.4472, 0.2185, 0.8484], ["O", 0.1612, 0.3517, 0.9635], ["O", 0.6926, 0.0359, 0.918], ["O", 0.1455, 0.0395, 0.8169], ["O", 0.0731, 0.4523, 0.8572], ["N", 0.2184, 0.3693, 0.7231], ["Si", 0.049, 0.2945, 0.65], ["O", 0.4777, 0.4153, 0.7501], ["O", 0.8986, 0.1992, 0.6296], ["O", 0.7447, 0.1754, 0.6791], ["O", 0.0151, 0.5133, 0.9657], ["N", 0.0611, 0.2176, 0.6818], ["O", 0.3657, 0.5643, 0.6662], ["O", 0.5763, 0.1915, 0.9268], ["Si", 0.8032, 0.9635, 0.8603], ["O", 0.9721, 0.7865, 0.9058], ["O", 0.7992, 0.8777, 0.8917], ["O", 0.6918, 0.6393, 0.9215], ["O", 0.9768, 0.5175, 0.6233], ["O", 0.5971, 0.3458, 0.8613], ["Hf", 0.6711, 0.9701, 0.6666], ["O", 0.4018, 0.0242, 0.6717], ["Si", 0.7986, 0.328, 0.6951], ["Si", 0.756, 0.4839, 0.8579], ["Si", 0.2345, 0.2123, 0.8089], ["O", 0.9001, 0.1255, 0.8734], ["O", 0.8118, 0.4973, 0.8257], ["O", 0.2908, 0.5755, 0.8325], ["Hf", 0.5414, 0.8558, 0.8975], ["Si", 0.9136, 0.9762, 0.7446], ["O", 0.3661, 0.3295, 0.6717], ["O", 0.7608, 0.8464, 0.7348], ["O", 0.9856, 0.3387, 0.912], ["Si", 0.3068, 0.3063, 0.7444], ["Si", 0.5823, 0.6658, 0.9434], ["O", 0.0879, 0.4569, 0.6613], ["O", 0.3992, 0.2796, 0.8211], ["O", 0.469, 0.6701, 0.9185], ["Si", 0.1778, 0.9935, 0.7107], ["O", 0.1666, 0.023, 0.6752], ["Si", 0.4999, 0.2726, 0.9438], ["Hf", 0.1733, 0.5249, 0.943], ["O", 0.4982, 0.4961, 0.6255], ["N", 0.0072, 0.9151, 0.7241], ["Si", 0.8049, 0.7258, 0.8963], ["O", 0.518, 0.0038, 0.9659], ["Si", 0.6466, 0.1084, 0.9444], ["Si", 0.8294, 0.4947, 0.6391], ["Si", 0.0059, 0.4673, 0.8897], ["O", 0.7898, 0.9042, 0.6829], ["Si", 0.3627, 0.4348, 0.6471], ["Si", 0.9131, 0.5997, 0.7993], ["Si", 0.0336, 0.2774, 0.7157], ["O", 0.2418, 0.7276, 0.6774], ["Si", 0.358, 0.882, 0.6919], ["N", 0.6659, 0.8188, 0.9616], ["Hf", 0.2892, 0.942, 0.8661], ["O", 0.8053, 0.1766, 0.9622], ["O", 0.2993, 0.6684, 0.625], ["O", 0.4832, 0.9966, 0.6246], ["O", 0.0575, 0.5769, 0.8038], ["O", 0.283, 0.3946, 0.8791], ["O", 0.2308, 0.2482, 0.7762], ["O", 0.9973, 0.0007, 0.9628], ["O", 0.8291, 0.5513, 0.7699], ["O", 0.9508, 0.1424, 0.7383], ["O", 0.1313, 0.6035, 0.906], ["Hf", 0.007, 0.8305, 0.9477], ["O", 0.9662, 0.7667, 0.8078], ["O", 0.8588, 0.4629, 0.8814], ["O", 0.9375, 0.7861, 0.6728], ["O", 0.6574, 0.8688, 0.6278], ["O", 0.1739, 0.7444, 0.8486], ["O", 0.8751, 0.923, 0.8348], ["O", 0.9962, 0.9821, 0.6282], ["O", 0.8304, 0.4603, 0.6725], ["O", 0.3874, 0.8987, 0.8958], ["O", 0.6314, 0.9042, 0.8583], ["O", 0.4276, 0.3291, 0.9194], ["O", 0.5081, 0.8822, 0.6946], ["O", 0.159, 0.2864, 0.8283], ["Si", 0.2898, 0.2579, 0.8969], ["Si", 0.8461, 0.8106, 0.7022], ["N", 0.1781, 0.8771, 0.6299], ["O", 0.3615, 0.1754, 0.9649], ["O", 0.6402, 0.3608, 0.9659], ["O", 0.689, 0.352, 0.6251], ["N", 0.3116, 0.1469, 0.8743], ["Si", 0.153, 0.6058, 0.8321], ["Hf", 0.6809, 0.4913, 0.7374], ["Hf", 0.9334, 0.1333, 0.9155], ["O", 0.3618, 0.164, 0.6253], ["O", 0.5013, 0.5209, 0.9646], ["O", 0.8517, 0.6704, 0.9672], ["O", 0.1741, 0.8396, 0.966], ["N", 0.2747, 0.1696, 0.7207], ["N", 0.198, 0.3408, 0.6283], ["Si", 0.0544, 0.9045, 0.6514], ["O", 0.4474, 0.0684, 0.8407], ["O", 0.1319, 0.1694, 0.9126], ["O", 0.7441, 0.6355, 0.7084], ["Si", 0.2429, 0.6056, 0.6574], ["Si", 0.9763, 0.9225, 0.8082], ["Si", 0.2331, 0.2605, 0.6943], ["O", 0.8214, 0.6354, 0.6262], ["O", 0.3233, 0.6707, 0.9668], ["O", 0.9354, 0.9763, 0.78], ["O", 0.2646, 0.905, 0.7172]]}, "structure_after_r2scan": {"lattice_angstrom": [[9.228, 5.328, 0.0], [-9.228, 5.328, 0.0], [0.0, 0.0, 46.382]], "sites_fractional": [["Si", 0.9976, 0.5022, 0.5888], ["Si", 0.1652, 0.8352, 0.5918], ["Si", 0.9985, 0.9924, 0.5926], ["Si", 0.1745, 0.3325, 0.5913], ["Si", 0.3264, 0.6638, 0.5905], ["Si", 0.338, 0.1645, 0.5902], ["Si", 0.5012, 0.4993, 0.5904], ["Si", 0.6646, 0.8378, 0.5933], ["Si", 0.4995, 0.9962, 0.5892], ["Si", 0.6682, 0.3314, 0.5898], ["Si", 0.8292, 0.6583, 0.5909], ["Si", 0.8483, 0.1718, 0.5934], ["C", 0.1646, 0.6688, 0.5768], ["C", 0.3336, 0.998, 0.5761], ["C", 0.1668, 0.1614, 0.5784], ["C", 0.3354, 0.5005, 0.5772], ["C", 0.4973, 0.8291, 0.5774], ["C", 0.5015, 0.3328, 0.577], ["C", 0.6671, 0.6692, 0.579], ["C", 0.8362, 0.0007, 0.5791], ["C", 0.6727, 0.1644, 0.5789], ["C", 0.8304, 0.4968, 0.5749], ["C", 0.9964, 0.8279, 0.578], ["C", 0.0069, 0.3366, 0.5779], ["Si", 0.1663, 0.6678, 0.5365], ["Si", 0.3327, 0.9991, 0.5362], ["Si", 0.1663, 0.1651, 0.5372], ["Si", 0.3335, 0.5001, 0.5367], ["Si", 0.4993, 0.832, 0.5368], ["Si", 0.5002, 0.3332, 0.5365], ["Si", 0.6668, 0.6677, 0.5374], ["Si", 0.8339, 0.0002, 0.5376], ["Si", 0.6687, 0.1663, 0.5372], ["Si", 0.8326, 0.4997, 0.5357], ["Si", 0.9993, 0.8321, 0.5371], ["Si", 0.0011, 0.3335, 0.5369], ["C", 0.1667, 0.5, 0.5231], ["C", 0.3333, 0.8333, 0.5231], ["C", 0.1667, 1.0, 0.5231], ["C", 0.3333, 0.3333, 0.5231], ["C", 0.5, 0.6667, 0.5231], ["C", 0.5, 0.1667, 0.5231], ["C", 0.6667, 0.5, 0.5231], ["C", 0.8333, 0.8333, 0.5231], ["C", 0.6667, 1.0, 0.5231], ["C", 0.8333, 0.3333, 0.5231], ["C", 0.0, 0.6667, 0.5231], ["C", 0.0, 0.1667, 0.5231], ["Si", 0.1667, 0.5, 0.4823], ["Si", 0.3333, 0.8333, 0.4823], ["Si", 0.1667, 1.0, 0.4823], ["Si", 0.3333, 0.3333, 0.4823], ["Si", 0.5, 0.6667, 0.4823], ["Si", 0.5, 0.1667, 0.4823], ["Si", 0.6667, 0.5, 0.4823], ["Si", 0.8333, 0.8333, 0.4823], ["Si", 0.6667, 1.0, 0.4823], ["Si", 0.8333, 0.3333, 0.4823], ["Si", 0.0, 0.6667, 0.4823], ["Si", 0.0, 0.1667, 0.4823], ["C", 0.1667, 0.6667, 0.4687], ["C", 0.3333, 0.0, 0.4687], ["C", 0.1667, 0.1667, 0.4687], ["C", 0.3333, 0.5, 0.4687], ["C", 0.5, 0.8333, 0.4687], ["C", 0.5, 0.3333, 0.4687], ["C", 0.6667, 0.6667, 0.4687], ["C", 0.8333, 0.0, 0.4687], ["C", 0.6667, 0.1667, 0.4687], ["C", 0.8333, 0.5, 0.4687], ["C", 0.0, 0.8333, 0.4687], ["C", 0.0, 0.3333, 0.4687], ["Si", 0.1667, 0.6667, 0.428], ["Si", 0.3333, 0.0, 0.428], ["Si", 0.1667, 0.1667, 0.428], ["Si", 0.3333, 0.5, 0.428], ["Si", 0.5, 0.8333, 0.428], ["Si", 0.5, 0.3333, 0.428], ["Si", 0.6667, 0.6667, 0.428], ["Si", 0.8333, 0.0, 0.428], ["Si", 0.6667, 0.1667, 0.428], ["Si", 0.8333, 0.5, 0.428], ["Si", 0.0, 0.8333, 0.428], ["Si", 0.0, 0.3333, 0.428], ["C", 1.0, 0.5, 0.4145], ["C", 0.1667, 0.8333, 0.4145], ["C", 0.0, 0.0, 0.4145], ["C", 0.1667, 0.3333, 0.4145], ["C", 0.3333, 0.6667, 0.4145], ["C", 0.3333, 0.1667, 0.4145], ["C", 0.5, 0.5, 0.4145], ["C", 0.6667, 0.8333, 0.4145], ["C", 0.5, 1.0, 0.4145], ["C", 0.6667, 0.3333, 0.4145], ["C", 0.8333, 0.6667, 0.4145], ["C", 0.8333, 0.1667, 0.4145], ["Si", 1.0, 0.5, 0.3737], ["Si", 0.1667, 0.8333, 0.3737], ["Si", 0.0, 0.0, 0.3737], ["Si", 0.1667, 0.3333, 0.3737], ["Si", 0.3333, 0.6667, 0.3737], ["Si", 0.3333, 0.1667, 0.3737], ["Si", 0.5, 0.5, 0.3737], ["Si", 0.6667, 0.8333, 0.3737], ["Si", 0.5, 1.0, 0.3737], ["Si", 0.6667, 0.3333, 0.3737], ["Si", 0.8333, 0.6667, 0.3737], ["Si", 0.8333, 0.1667, 0.3737], ["C", 0.1667, 0.6667, 0.3601], ["C", 0.3333, 0.0, 0.3601], ["C", 0.1667, 0.1667, 0.3601], ["C", 0.3333, 0.5, 0.3601], ["C", 0.5, 0.8333, 0.3601], ["C", 0.5, 0.3333, 0.3601], ["C", 0.6667, 0.6667, 0.3601], ["C", 0.8333, 0.0, 0.3601], ["C", 0.6667, 0.1667, 0.3601], ["C", 0.8333, 0.5, 0.3601], ["C", 0.0, 0.8333, 0.3601], ["C", 0.0, 0.3333, 0.3601], ["H", 0.1667, 0.6667, 0.337], ["H", 0.3333, 0.0, 0.337], ["H", 0.1667, 0.1667, 0.337], ["H", 0.3333, 0.5, 0.337], ["H", 0.5, 0.8333, 0.337], ["H", 0.5, 0.3333, 0.337], ["H", 0.6667, 0.6667, 0.337], ["H", 0.8333, 0.0, 0.337], ["H", 0.6667, 0.1667, 0.337], ["H", 0.8333, 0.5, 0.337], ["H", 0.0, 0.8333, 0.337], ["H", 0.0, 0.3333, 0.337], ["Si", 0.0019, 0.5029, 0.0], ["Si", 0.1697, 0.8353, 0.0007], ["Si", 0.996, 0.0035, 0.9992], ["Si", 0.1651, 0.3352, 0.9987], ["Si", 0.3327, 0.6696, 0.0016], ["Si", 0.3393, 0.1674, 0.9995], ["Si", 0.4962, 0.5004, 0.0011], ["Si", 0.662, 0.8253, 0.996], ["Si", 0.5033, 0.9983, 0.0012], ["Si", 0.6626, 0.3406, 0.0008], ["Si", 0.8332, 0.666, 0.0018], ["Si", 0.8299, 0.1713, 0.0002], ["C", 0.1655, 0.6688, 0.0144], ["C", 0.3361, 0.0005, 0.0133], ["C", 0.1679, 0.1676, 0.011], ["C", 0.3298, 0.4999, 0.0138], ["C", 0.5019, 0.8327, 0.0137], ["C", 0.4964, 0.3348, 0.0146], ["C", 0.666, 0.6654, 0.0136], ["C", 0.8285, 0.0006, 0.0114], ["C", 0.6653, 0.1717, 0.0135], ["C", 0.8341, 0.5, 0.0136], ["C", 0.001, 0.8384, 0.0132], ["C", 0.9988, 0.3336, 0.0131], ["Si", 0.1663, 0.667, 0.0546], ["Si", 0.3339, 0.9998, 0.0543], ["Si", 0.1671, 0.167, 0.0535], ["Si", 0.3323, 0.4995, 0.0544], ["Si", 0.5008, 0.8329, 0.0542], ["Si", 0.4992, 0.3335, 0.0548], ["Si", 0.6662, 0.6667, 0.0542], ["Si", 0.8318, 0.9994, 0.0534], ["Si", 0.6666, 0.1678, 0.0544], ["Si", 0.8334, 0.4995, 0.0545], ["Si", 0.0003, 0.8347, 0.0543], ["Si", 0.9998, 0.3333, 0.0541], ["C", 0.1667, 0.5, 0.0677], ["C", 0.3333, 0.8333, 0.0677], ["C", 0.1667, 1.0, 0.0677], ["C", 0.3333, 0.3333, 0.0677], ["C", 0.5, 0.6667, 0.0677], ["C", 0.5, 0.1667, 0.0677], ["C", 0.6667, 0.5, 0.0677], ["C", 0.8333, 0.8333, 0.0677], ["C", 0.6667, 1.0, 0.0677], ["C", 0.8333, 0.3333, 0.0677], ["C", 0.0, 0.6667, 0.0677], ["C", 0.0, 0.1667, 0.0677], ["Si", 0.1667, 0.5, 0.1086], ["Si", 0.3333, 0.8333, 0.1086], ["Si", 0.1667, 1.0, 0.1086], ["Si", 0.3333, 0.3333, 0.1086], ["Si", 0.5, 0.6667, 0.1086], ["Si", 0.5, 0.1667, 0.1086], ["Si", 0.6667, 0.5, 0.1086], ["Si", 0.8333, 0.8333, 0.1086], ["Si", 0.6667, 1.0, 0.1086], ["Si", 0.8333, 0.3333, 0.1086], ["Si", 0.0, 0.6667, 0.1086], ["Si", 0.0, 0.1667, 0.1086], ["C", 0.1667, 0.6667, 0.1222], ["C", 0.3333, 0.0, 0.1222], ["C", 0.1667, 0.1667, 0.1222], ["C", 0.3333, 0.5, 0.1222], ["C", 0.5, 0.8333, 0.1222], ["C", 0.5, 0.3333, 0.1222], ["C", 0.6667, 0.6667, 0.1222], ["C", 0.8333, 0.0, 0.1222], ["C", 0.6667, 0.1667, 0.1222], ["C", 0.8333, 0.5, 0.1222], ["C", 0.0, 0.8333, 0.1222], ["C", 0.0, 0.3333, 0.1222], ["Si", 0.1667, 0.6667, 0.1629], ["Si", 0.3333, 0.0, 0.1629], ["Si", 0.1667, 0.1667, 0.1629], ["Si", 0.3333, 0.5, 0.1629], ["Si", 0.5, 0.8333, 0.1629], ["Si", 0.5, 0.3333, 0.1629], ["Si", 0.6667, 0.6667, 0.1629], ["Si", 0.8333, 0.0, 0.1629], ["Si", 0.6667, 0.1667, 0.1629], ["Si", 0.8333, 0.5, 0.1629], ["Si", 0.0, 0.8333, 0.1629], ["Si", 0.0, 0.3333, 0.1629], ["C", 1.0, 0.5, 0.1763], ["C", 0.1667, 0.8333, 0.1763], ["C", 0.0, 0.0, 0.1763], ["C", 0.1667, 0.3333, 0.1763], ["C", 0.3333, 0.6667, 0.1763], ["C", 0.3333, 0.1667, 0.1763], ["C", 0.5, 0.5, 0.1763], ["C", 0.6667, 0.8333, 0.1763], ["C", 0.5, 1.0, 0.1763], ["C", 0.6667, 0.3333, 0.1763], ["C", 0.8333, 0.6667, 0.1763], ["C", 0.8333, 0.1667, 0.1763], ["Si", 1.0, 0.5, 0.2171], ["Si", 0.1667, 0.8333, 0.2171], ["Si", 0.0, 0.0, 0.2171], ["Si", 0.1667, 0.3333, 0.2171], ["Si", 0.3333, 0.6667, 0.2171], ["Si", 0.3333, 0.1667, 0.2171], ["Si", 0.5, 0.5, 0.2171], ["Si", 0.6667, 0.8333, 0.2171], ["Si", 0.5, 1.0, 0.2171], ["Si", 0.6667, 0.3333, 0.2171], ["Si", 0.8333, 0.6667, 0.2171], ["Si", 0.8333, 0.1667, 0.2171], ["C", 0.1667, 0.6667, 0.2307], ["C", 0.3333, 0.0, 0.2307], ["C", 0.1667, 0.1667, 0.2307], ["C", 0.3333, 0.5, 0.2307], ["C", 0.5, 0.8333, 0.2307], ["C", 0.5, 0.3333, 0.2307], ["C", 0.6667, 0.6667, 0.2307], ["C", 0.8333, 0.0, 0.2307], ["C", 0.6667, 0.1667, 0.2307], ["C", 0.8333, 0.5, 0.2307], ["C", 0.0, 0.8333, 0.2307], ["C", 0.0, 0.3333, 0.2307], ["H", 0.1667, 0.6667, 0.2538], ["H", 0.3333, 0.0, 0.2538], ["H", 0.1667, 0.1667, 0.2538], ["H", 0.3333, 0.5, 0.2538], ["H", 0.5, 0.8333, 0.2538], ["H", 0.5, 0.3333, 0.2538], ["H", 0.6667, 0.6667, 0.2538], ["H", 0.8333, 0.0, 0.2538], ["H", 0.6667, 0.1667, 0.2538], ["H", 0.8333, 0.5, 0.2538], ["H", 0.0, 0.8333, 0.2538], ["H", 0.0, 0.3333, 0.2538], ["O", 0.9373, 0.3413, 0.7144], ["O", 0.7404, 0.5677, 0.8698], ["Si", 0.2125, 0.3833, 0.849], ["Si", 0.3479, 0.0083, 0.639], ["O", 0.6826, 0.3142, 0.7184], ["Si", 0.4335, 0.1686, 0.8487], ["O", 0.1521, 0.34, 0.963], ["O", 0.7132, 0.0309, 0.9209], ["O", 0.1316, 0.0001, 0.8166], ["O", 0.0746, 0.4212, 0.8573], ["N", 0.2087, 0.3444, 0.7246], ["Si", 0.0449, 0.281, 0.6501], ["O", 0.4721, 0.3933, 0.7502], ["O", 0.8969, 0.1914, 0.629], ["O", 0.7419, 0.1585, 0.6788], ["O", 0.0204, 0.5104, 0.9648], ["N", 0.0559, 0.2025, 0.6819], ["O", 0.3612, 0.5527, 0.6666], ["O", 0.5894, 0.1854, 0.9271], ["Si", 0.801, 0.933, 0.8646], ["O", 0.9468, 0.76, 0.9059], ["O", 0.7314, 0.7909, 0.8875], ["O", 0.6715, 0.5942, 0.9241], ["O", 0.9746, 0.5087, 0.6232], ["O", 0.5914, 0.2865, 0.8598], ["Hf", 0.6678, 0.9523, 0.6669], ["O", 0.396, 0.0101, 0.6717], ["Si", 0.7948, 0.3107, 0.695], ["Si", 0.7466, 0.4284, 0.8584], ["Si", 0.2248, 0.1721, 0.8091], ["O", 0.9208, 0.0585, 0.8855], ["O", 0.8082, 0.4561, 0.8265], ["O", 0.2847, 0.5354, 0.8301], ["Hf", 0.5589, 0.844, 0.9021], ["Si", 0.9047, 0.9494, 0.7451], ["O", 0.3597, 0.3167, 0.6722], ["O", 0.753, 0.819, 0.7348], ["O", 0.0112, 0.3272, 0.9126], ["Si", 0.3007, 0.2822, 0.745], ["Si", 0.5664, 0.6358, 0.9436], ["O", 0.083, 0.4429, 0.6614], ["O", 0.388, 0.2346, 0.8219], ["O", 0.4519, 0.6374, 0.9192], ["Si", 0.1724, 0.9754, 0.7105], ["O", 0.1606, 0.008, 0.6752], ["Si", 0.5094, 0.2648, 0.9434], ["Hf", 0.1795, 0.5212, 0.9418], ["O", 0.4926, 0.4871, 0.6256], ["N", 0.0013, 0.8951, 0.7238], ["Si", 0.7747, 0.6704, 0.8971], ["O", 0.5284, 0.9998, 0.9661], ["Si", 0.6593, 0.1043, 0.945], ["Si", 0.8273, 0.4851, 0.6392], ["Si", 0.0093, 0.4407, 0.8894], ["O", 0.7818, 0.881, 0.683], ["Si", 0.358, 0.4228, 0.6475], ["Si", 0.903, 0.5664, 0.8004], ["Si", 0.0252, 0.254, 0.7165], ["O", 0.235, 0.7148, 0.6764], ["Si", 0.3524, 0.8665, 0.6914], ["N", 0.6529, 0.7974, 0.9599], ["Hf", 0.2807, 0.8988, 0.8696], ["O", 0.8164, 0.1783, 0.9634], ["O", 0.2945, 0.655, 0.6249], ["O", 0.4784, 0.9886, 0.6243], ["O", 0.0525, 0.5503, 0.8035], ["O", 0.2852, 0.3617, 0.8777], ["O", 0.2274, 0.2137, 0.7765], ["O", 0.9853, 0.9976, 0.9619], ["O", 0.8191, 0.5209, 0.7708], ["O", 0.94, 0.1155, 0.7386], ["O", 0.1233, 0.5887, 0.9048], ["Hf", 0.0008, 0.8261, 0.9463], ["O", 0.9424, 0.7287, 0.8102], ["O", 0.8514, 0.4089, 0.8815], ["O", 0.9334, 0.7706, 0.6723], ["O", 0.6554, 0.8622, 0.6275], ["O", 0.1781, 0.7096, 0.8489], ["O", 0.866, 0.9003, 0.8366], ["O", 0.9916, 0.9717, 0.6281], ["O", 0.8281, 0.4431, 0.6724], ["O", 0.3947, 0.8723, 0.8984], ["O", 0.6488, 0.9318, 0.8636], ["O", 0.4423, 0.3158, 0.9174], ["O", 0.5015, 0.8649, 0.6941], ["O", 0.1492, 0.2471, 0.8284], ["Si", 0.296, 0.2318, 0.8972], ["Si", 0.841, 0.7886, 0.7021], ["N", 0.1747, 0.8697, 0.6292], ["O", 0.3696, 0.1695, 0.9645], ["O", 0.6461, 0.3575, 0.9658], ["O", 0.6869, 0.3448, 0.6248], ["N", 0.306, 0.1087, 0.876], ["Si", 0.153, 0.5739, 0.8307], ["Hf", 0.6753, 0.4702, 0.7377], ["Hf", 0.9625, 0.1308, 0.9256], ["O", 0.3596, 0.1557, 0.6253], ["O", 0.4856, 0.4974, 0.9657], ["O", 0.852, 0.6701, 0.9668], ["O", 0.1691, 0.8402, 0.9649], ["N", 0.2721, 0.151, 0.7202], ["N", 0.1947, 0.3306, 0.6284], ["Si", 0.0493, 0.8918, 0.6509], ["O", 0.4224, 0.0132, 0.8411], ["O", 0.1546, 0.156, 0.9179], ["O", 0.7429, 0.6121, 0.7082], ["Si", 0.2374, 0.5916, 0.6572], ["Si", 0.9599, 0.8885, 0.8094], ["Si", 0.2265, 0.2422, 0.6947], ["O", 0.82, 0.6263, 0.626], ["O", 0.3231, 0.6669, 0.9667], ["O", 0.9209, 0.9409, 0.7807], ["O", 0.2588, 0.8864, 0.7171]]}, "definitions": "The barrier for holes is the channel's valence edge less the insulator's, and that for electrons is the insulator's conduction edge less the channel's. By our own rule, the glass's valence edge passes over one filled level for every 20 anions, which in oxides usually puts it 0.2 to 0.7 eV under the highest, and with nitrogen can put it further. Its conduction edge passes over up to as many empty levels that are spread over fewer than ten atoms.", "run_times": ["r²SCAN and HSE06 on the channel's crystal (8 atoms): 8 s on 16 vCPUs (Intel Xeon).", "melt, quench and vibrations of the glass with PET-MAD, 6 runs (116 atoms): 3,209 to 3,481 s each on 4 vCPUs (AMD EPYC).", "r²SCAN relaxation of the glass in the DFT code, 6 runs (116 atoms): 228 to 942 s each on 16 vCPUs (AMD EPYC, Intel Xeon).", "levels of the glass in the DFT code, once with HSE06 and twice with dielectric-dependent PBE0, 6 runs (116 atoms): 462 to 1,252 s each on 16 vCPUs (AMD EPYC, Intel Xeon).", "melt and quench of the insulator on the channel with PET-MAD, 10 runs (281 atoms): 629 to 1,725 s each on 16 vCPUs (AMD EPYC, Intel Xeon).", "r²SCAN relaxation of the stack in the DFT code, 10 runs (377 atoms): 152 to 531 s each on 16 vCPUs (AMD EPYC, Intel Xeon)."]}